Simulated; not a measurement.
{"formula": "Er3Ir4Ge13", "space_group": "Pm-3n", "property": "relaxed structure and formation energy", "method": {"name": "r²SCAN", "program": "our DFT code", "known_error": "On compounds of trivalent lanthanides with 4f in the core in our tests, it missed measured volumes by 1.5% and five formation enthalpies by 0.1 eV per atom on average. Its competing phases and elements may have used any of our builds. Put on one zero, their energies agreed within 0.13 meV per atom in nine of ten, but about one magnetic run in fifty ended in another state."}, "notes": ["A learned potential took the relaxation's first steps, and DFT finished it. No distortion of lower symmetry was looked for, except any that an order of spins or orbitals brings, so the crystal may be unstable against one.", "The hull is built from a list of measured and predicted phases of these elements, in the same method. Most of those were relaxed by a learned potential and then loosely by DFT, which in a few left the potential's cell as it was.", "The states at the Fermi level are averaged over about 0.1 eV.", "A label such as Ge1 counts that element's sites, in the structure's order.", "The formation energy is relative to hcp Er (taken without spin, though weak 5d moments would lower that metal by about 20 meV per atom in r²SCAN with 4f frozen), fcc Ir and diamond Ge.", "Our list of phases has no other structure of this formula, so none was compared.", "Er is calculated as trivalent, with its 4f electrons held in the core, so their moment and levels are left out. Its PAW file is pslibrary's, regenerated with an added f projector that was set by agreement with VASP.", "Holding 4f in the core leaves false steps in formation energy from one lanthanide to the next. The energy above the hull mostly cancels these steps. A frozen 4f shell overstates the lanthanides' contraction."], "structure": {"cell": {"a": 8.949}, "sites": [["Er", "6c", 0.25, 0, 0.5], ["Ir", "8e", 0.25, 0.25, 0.25], ["Ge", "2a", 0, 0, 0], ["Ge", "24k", 0, 0.1441, 0.3073]], "relaxed_in": "r²SCAN", "before_relaxation": {"source": "a calculated one from the Materials Project", "space_group": "Pm-3n", "cell": {"a": 9.033}, "sites": [["Er", "6c", 0.25, 0, 0.5], ["Ir", "8e", 0.25, 0.25, 0.25], ["Ge", "2a", 0, 0, 0], ["Ge", "24k", 0, 0.146, 0.3096]]}}, "values": {"formation_energy_eV_per_atom": -0.503, "energy_above_hull_meV_per_atom": 63, "band_gap_eV": 0.0, "states_at_fermi_level_per_eV_per_atom": 0.33, "unenhanced_sommerfeld_coefficient_mJ_per_K2_per_mol_of_atoms": 0.78, "density_g_per_cm3": 10.26, "volume_Å3_per_atom": 17.92, "magnetic_order_without_4f_moments": "none", "dimensions_of_bonding": 3, "is_polar": false, "nearest_neighbours_Å": {"Ir–Ge": 2.48, "Ge–Ge": 2.58, "Er–Ge": 3.11}, "neighbours": {"Er": "12 Ge (8 at 3.11 and 4 at 3.23 Å) and 4 Ir at 3.16 Å", "Ir": "6 Ge at 2.48 Å and 3 Er at 3.16 Å", "Ge1": "12 Ge at 3.04 Å [distorted icosahedron]", "Ge2": "2 Ir at 2.48 Å, 4 Ge (1 at 2.58, 1 at 3.04 and 2 at 3.09 Å) and 3 Er (2 at 3.11 and 1 at 3.23 Å)"}, "lowest_mixture_of_other_formulas": [{"formula": "Ge", "share_of_atoms": 0.383}, {"formula": "ErIrGe2", "space_group": "Immm", "share_of_atoms": 0.333, "formation_energy_eV_per_atom": -0.864, "structure_is_from": "the Materials Project"}, {"formula": "Er4Ir7Ge6", "space_group": "Im-3m", "share_of_atoms": 0.283, "formation_energy_eV_per_atom": -0.98, "structure_is_from": "the Materials Project"}], "energy_above_that_mixture_meV_per_atom": 63}, "notes_on_the_results": {"notes": ["The relaxed crystal is itself among the listed phases, one from the Materials Project, and the Materials Project or the COD lists a sample in its space group.", "No lower state came from starting with parallel spins.", "A further run with spin–orbit coupling didn't finish."]}, "run_times": {"relaxation_and_ground_state": ["The learned potential PET-OMat, first guess at the structure, which DFT may not use (40 atoms): 15 s on 4 vCPUs (AMD EPYC).", "Our DFT code, r²SCAN single point, 3 runs (40 atoms, spin-polarised): from 12 s (3×3×3 k-mesh) to 17 s (54 k-points, light settings) on 16 vCPUs (Intel Xeon), summing to 44 s.", "Our DFT code, r²SCAN single point (40 atoms, 54 k-points, light settings): 43 s on 4 vCPUs (Intel Xeon).", "Our DFT code, r²SCAN relaxation, 2 runs (40 atoms): 26 s (128 k-points, 4 steps) and 41 s (54 k-points, 6 steps) on 16 vCPUs (Intel Xeon).", "Our DFT code, r²SCAN single point with band energies (40 atoms, 5×5×5 k-mesh, bands at 36 k-points): 48 s on 16 vCPUs (Intel Xeon)."]}}